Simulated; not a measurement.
{"formula": "K2HgSnS4", "space_group": "C2", "property": "Mössbauer parameters", "of": {"nucleus": "119Sn"}, "method": {"name": "r²SCAN+rVV10", "program": "dft", "known_error": "In our tests its isomer shifts missed 27 measured ones by 0.12 mm/s on average, and its splittings were typically a quarter off, and too large for tin(II)."}, "notes": ["The parameters are for atoms at rest. Velocities are for the γ ray of 23.87 keV. The splitting has the sign of eQVzz, for the excited level's tabulated quadrupole moment Q of −132 mb (Stone, IAEA, INDC(NDS)-0833, 2021).", "The isomer shift is against CaSnO₃ or SnO₂, from the density at the nucleus by a straight line that is fitted to the measured shifts of 27 sites. How well it ranks similar crystals hasn't been tested.", "Spin–orbit coupling is left out, which can move the gradients at and beside Hg and Sn. In our tests it moved some heavy elements' by next to nothing, and Bi's in Bi₂Se₃ by over half.", "The remaining notes are on the crystal's structure and ground state.", "The gap in r²SCAN+rVV10 is typically 20 to 30% too narrow, by our tests."], "caution": "The crystal's structure or ground state is in some doubt; see the notes after the results.", "values": {"sites": {"Sn": {"isomer_shift_mm_per_s": 1.33, "quadrupole_splitting_mm_per_s": 0.92, "Vzz_1e21_V_per_m2": -11.0, "asymmetry": 0.25, "Vzz_axis": "at 28° to its shortest bond (to S)"}}}, "structure": {"cell": {"a": 10.028, "b": 8.084, "c": 7.061, "beta": 131.51}, "sites": [["K", "2a", 0, 0, 0], ["K", "2b", 0, 0.8764, 0.5], ["Hg", "2a", 0, 0.5371, 0], ["Sn", "2b", 0, 0.3649, 0.5], ["S", "4c", 0.1685, 0.5462, 0.4454], ["S", "4c", 0.2023, 0.2273, 0.8935]], "relaxed_in": "r²SCAN+rVV10", "starting_structure": "a calculated one from the Alexandria database"}, "ground_state": {"method": "r²SCAN+rVV10", "program": "dft", "energy_above_hull_meV_per_atom": 0, "magnetic_order": "none"}, "notes_on_the_results": {"notes": ["By Löwdin's projections, Sn's valence shell holds 1.16 s and 2.03 p electrons, of which the p orbital along the axis of Vzz holds 0.69 electrons, and the two across it 0.67 each on average. These counts move charge from anions to cations, so they compare only between sites with like neighbours, and to about 0.03 electron. In our tests an imbalance of under 0.2 electron followed the gradient poorly. In a few test crystals an s electron was worth about +3.6 mm/s of shift, and a p electron −0.4.", "The remaining notes are on the crystal's structure and ground state.", "The crystal's relaxation moved far from the starting structure."]}, "run_times": {"this_property": ["r²SCAN+rVV10 single point with electric field gradients (8 atoms, 180 k-points): 28 s on 4 vCPUs (Intel Xeon).", "r²SCAN+rVV10 single point (8 atoms, 180 k-points): 47 s on 4 vCPUs (Intel Xeon).", "Together these used 5.0 vCPU-minutes."]}}